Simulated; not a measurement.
{"material": "amorphous Co₄₈Fe₃₀P₂₂", "nominal_atomic_percent": {"Co": 48.0, "Fe": 30.0, "P": 22.0}, "how_its_cells_were_made": "The learned potential PET-OMat-S 1.0 cooled 4 melts of about 100 atoms (starting temperature 1400 to 1800 K) at 15 to 19 K/ps, with its pressure corrected to DFT's, to 45% of their starting temperature, and then to 300 K in a few ps. VASP, in r²SCAN at one k-point, with collinear spin from a ferromagnetic start, then relaxed each glass's atoms and volume at 0 K. So fast a quench leaves more disorder than a real glass has, and the composition may really crystallise or unmix.", "cell": "Number 2 of 4. One cell's values scatter about the glass's.", "atoms_in_the_cell": {"Co": 48, "Fe": 30, "P": 22}, "structure": {"method": "A learned potential's quench, relaxed in r²SCAN by VASP.", "cubic_cell_side_angstrom": 10.399, "positions_angstrom": {"Co": [[8.25, 1.49, 8.28], [1.27, 0.26, 5.79], [3.85, 5.23, 0.51], [8.85, 1.62, 2.28], [5.3, 1.04, 4.54], [1.79, 8.69, 0.83], [6.45, 10.21, 8.56], [2.69, 1.2, 3.54], [0.61, 5.31, 7.76], [5.82, 2.97, 5.97], [3.6, 2.98, 9.7], [0.78, 6.45, 1.1], [2.34, 0.15, 9.81], [3.73, 9.62, 5.09], [1.37, 2.8, 6.32], [0.5, 8.78, 7.24], [6.43, 8.83, 3.43], [9.48, 3.88, 3.33], [4.78, 0.73, 7.01], [10.39, 6.78, 5.87], [6.53, 1.22, 2.52], [4.26, 0.95, 1.06], [5.48, 3.24, 0.97], [8.6, 5.59, 7.46], [2.89, 6.98, 2.32], [6.08, 3.59, 3.68], [9.7, 3.67, 0.75], [9.52, 5.68, 9.82], [6.52, 5.67, 0.72], [1.53, 4.67, 10.18], [4.52, 7.39, 4.15], [7.86, 3.37, 7.01], [1.19, 2.25, 10.09], [8.17, 9.83, 1.74], [5.2, 7.46, 1.64], [6.92, 8.39, 10.18], [0.8, 5.99, 3.61], [4.09, 7.29, 6.65], [10.28, 1.74, 4.46], [7.4, 4.94, 5.31], [0.12, 0.21, 0.77], [8.98, 5.85, 1.93], [9.58, 8.14, 0.6], [2.62, 1.47, 7.92], [8.71, 9.96, 9.61], [2.32, 5.17, 5.96], [6.71, 7.66, 7.65], [3.83, 3.44, 7.07]], "Fe": [[5.05, 6.87, 9.35], [5.97, 9.26, 5.83], [9.91, 3.43, 8.6], [7.66, 3.91, 9.53], [0.11, 10.15, 3.2], [7.0, 1.21, 0.14], [1.39, 3.61, 4.06], [6.86, 6.17, 3.37], [4.85, 5.12, 5.32], [8.39, 9.72, 7.02], [3.64, 3.32, 4.53], [2.87, 3.26, 1.63], [8.2, 7.69, 5.62], [3.78, 9.25, 2.7], [9.07, 7.8, 8.45], [9.9, 4.31, 5.78], [4.79, 5.19, 2.62], [9.15, 8.06, 3.39], [0.72, 2.13, 2.17], [5.92, 2.52, 8.46], [1.12, 7.11, 9.22], [2.05, 7.98, 4.84], [0.31, 0.76, 8.18], [2.76, 9.5, 7.43], [6.05, 5.13, 7.46], [7.96, 2.44, 4.61], [3.22, 5.53, 8.41], [8.05, 10.39, 4.37], [4.32, 9.1, 10.21], [7.58, 3.72, 1.88]], "P": [[4.58, 2.27, 2.78], [6.12, 6.9, 5.63], [2.99, 5.59, 3.99], [1.92, 7.1, 7.07], [5.25, 4.46, 9.48], [9.95, 9.22, 5.32], [0.95, 8.03, 2.7], [9.24, 1.75, 10.27], [4.86, 8.82, 8.03], [3.04, 7.15, 0.05], [6.89, 1.03, 6.45], [7.44, 6.34, 9.23], [5.84, 9.76, 1.4], [3.18, 1.4, 5.73], [0.5, 9.25, 9.42], [9.07, 5.92, 4.28], [7.62, 7.57, 1.69], [1.91, 3.54, 8.32], [0.88, 4.48, 1.96], [9.68, 2.06, 6.54], [2.19, 0.35, 1.58], [4.42, 0.94, 9.25]]}}, "density": {"method": "The volume that VASP's r²SCAN gave after the learned potential's quench.", "known_error": "Against 31 measured amorphous metals it was 3% high on average, and its root-mean-square error in a change was 9%.", "g_per_cm3": 7.66}}